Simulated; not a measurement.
{"formula": "Sr5CaMg4", "space_group": "P4/mmm", "property": "relaxed structure and formation energy", "method": {"name": "r²SCAN", "program": "dft", "known_error": "On alloys and other crystals with few anions or none in our tests, it missed measured formation enthalpies by 0.05 eV per atom and volumes by 1.5% on average. Its competing phases and elements may have used any of our builds. Put on one zero, their energies agreed within 0.13 meV per atom in nine of ten, but about one magnetic run in fifty ended in another state."}, "notes": ["A learned potential took the relaxation's first steps, and DFT finished it. No distortion of lower symmetry was looked for, except any that an order of spins or orbitals brings, so the crystal may be unstable against one.", "The hull is built from a list of measured and predicted phases of these elements, in the same method. Most of those were relaxed by a learned potential and then loosely by DFT, which in a few left the potential's cell as it was.", "The states at the Fermi level are averaged over about 0.1 eV.", "A label such as Sr1 counts that element's sites, in the structure's order.", "The formation energy is relative to fcc Sr (ferromagnetic in r²SCAN, unlike the real metal; the moments lower that metal by about 8 meV per Sr atom), fcc Ca and hcp Mg.", "Our list of phases has no other structure of this formula, so none was compared."], "structure": {"cell": {"a": 4.191, "c": 22.512}, "sites": [["Sr", "1a", 0, 0, 0], ["Sr", "2g", 0, 0, 0.1868], ["Sr", "2g", 0, 0, 0.3731], ["Ca", "1d", 0.5, 0.5, 0.5], ["Mg", "2h", 0.5, 0.5, 0.0926], ["Mg", "2h", 0.5, 0.5, 0.2808]], "relaxed_in": "r²SCAN", "before_relaxation": {"source": "a calculated one from the Alexandria database", "space_group": "P4/mmm", "cell": {"a": 4.175, "c": 22.335}, "sites": [["Sr", "1a", 0, 0, 0], ["Sr", "2g", 0, 0, 0.1877], ["Sr", "2g", 0, 0, 0.3747], ["Ca", "1d", 0.5, 0.5, 0.5], ["Mg", "2h", 0.5, 0.5, 0.0932], ["Mg", "2h", 0.5, 0.5, 0.2826]]}}, "values": {"formation_energy_eV_per_atom": -0.032, "energy_above_hull_meV_per_atom": 41, "cohesive_energy_eV_per_atom": 1.82, "band_gap_eV": 0.0, "states_at_fermi_level_per_eV_per_atom": 0.98, "unenhanced_sommerfeld_coefficient_mJ_per_K2_per_mol_of_atoms": 2.3, "density_g_per_cm3": 2.42, "volume_Å3_per_atom": 39.55, "magnetic_order": "none", "dimensions_of_bonding": 3, "is_polar": false, "nearest_neighbours_Å": {"Sr–Mg": 3.62, "Sr–Ca": 4.12}, "neighbours": {"Sr1": "8 Mg at 3.62 Å and 6 Sr (4 at 4.19 and 2 at 4.21 Å)", "Sr2": "8 Mg (4 at 3.64 and 4 at 3.65 Å) and 6 Sr (5 at 4.19 and 1 at 4.21 Å)", "Sr3": "4 Mg at 3.62 Å, 4 Ca at 4.12 Å and 5 Sr at 4.19 Å", "Ca": "8 Sr at 4.12 Å and 4 Ca at 4.19 Å [cuboctahedron]", "Mg1": "8 Sr (4 at 3.62 and 4 at 3.65 Å)", "Mg2": "8 Sr (4 at 3.62 and 4 at 3.64 Å) [cube]"}, "lowest_mixture_of_other_formulas": [{"formula": "Sr", "share_of_atoms": 0.4}, {"formula": "CaMg2", "space_group": "P6_3/mmc", "share_of_atoms": 0.3, "formation_energy_eV_per_atom": -0.131, "structure_is_from": "the Materials Project"}, {"formula": "SrMg2", "space_group": "P6_3/mmc", "share_of_atoms": 0.3, "formation_energy_eV_per_atom": -0.111, "structure_is_from": "the Materials Project"}], "energy_above_that_mixture_meV_per_atom": 41}, "notes_on_the_results": {"notes": ["The relaxed crystal is itself among the listed phases, one from Alexandria.", "No moments survive from a start with parallel spins. The first, coarse run had moments, which died in the relaxation."]}, "run_times": {"relaxation_and_ground_state": ["The learned potential PET-MAD, first guess at the structure, which DFT may not use (10 atoms): 9 s on 4 vCPUs (Intel Xeon).", "r²SCAN single point, 3 runs (10 atoms): from 19 s (98 k-points, light settings) to 50 s (32 k-points, spin-polarised) on 4 vCPUs (Intel Xeon), summing to 1.8 min.", "r²SCAN relaxation, 3 runs (10 atoms): from 12 s (288 k-points, 4 steps) to 20 s (98 k-points, spin-polarised, 5 steps) on 16 vCPUs (AMD EPYC), summing to 50 s.", "r²SCAN single point with band energies (10 atoms, 128 k-points, bands at 75 k-points): 11 s on 16 vCPUs (AMD EPYC).", "Together these used 24 vCPU-minutes."]}}